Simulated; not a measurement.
{"formula": "Ag6BiBr12", "space_group": "R-3", "property": "plasma frequency and Fermi velocity", "method": {"name": "r²SCAN+rVV10", "program": "The DFT code and BoltzTraP2 26.3.1", "known_error": "In our tests on 28 metals, its plasma frequencies missed the measured ones by 13% in the median and were mostly too high, most of all in the magnets Fe and FeSn, at 1.7 and 2.6 times the measured."}, "notes": ["BoltzTraP2 interpolated the bands from 193 irreducible k-points. The sums over the Fermi surface are at 300 K, without spin–orbit coupling. The plasma frequency is Drude's, unscreened. All electrons are taken to have one mean free path λ, which isn't calculated. Correlations that make electrons heavier are left out."], "caution": "The crystal's structure or ground state is in some doubt; see the notes after the results.", "values": {"plasma_frequency_eV": 0.76, "rms_fermi_velocity_1e5_m_per_s": 0.96, "resistivity_times_mean_free_path_1e-16_ohm_m2": 86.1, "lowest_plasma_frequency_eV": 0.23, "highest_plasma_frequency_eV": 0.92, "resistivity_times_mean_free_path_along_best_axis_1e-16_ohm_m2": 59.8, "resistivity_times_mean_free_path_along_worst_axis_1e-16_ohm_m2": 713}, "structure": {"cell": {"a": 10.867, "c": 18.186}, "sites": [["Ag", "18f", 0.0433, 0.2599, 0.6631], ["Bi", "3a", 0, 0, 0], ["Br", "18f", 0.0335, 0.2127, 0.3981], ["Br", "18f", 0.0742, 0.2401, 0.9085]], "relaxed_in": "r²SCAN+rVV10", "starting_structure": "a calculated one from the Alexandria database"}, "ground_state": {"method": "r²SCAN+rVV10", "program": "dft", "energy_above_hull_meV_per_atom": 83, "magnetic_order": "none"}, "notes_on_the_results": {"notes": ["The plasma frequency is 0.92 eV in the ab plane and 0.23 along c, with a root mean square of 0.76. On their own k-mesh, these sums have 0.78 states per eV and atom at the Fermi level.", "The resistivity times λ is 59.8 × 10⁻¹⁶ Ω m² in the ab plane and 713 along c, with a harmonic mean of 86.1.", "The remaining notes are on the crystal's structure and ground state.", "By the formula's charges, there are holes on its Ag or its anions, which r²SCAN+rVV10 may spread too far. So the real crystal may have moments or a gap, as most other salts with such holes do in our calculations."]}, "run_times": {"this_property": ["r²SCAN+rVV10 single point with band energies, 5 runs (19 atoms, 80 k-points): from 9 s (bands at 30 k-points) to 1.8 min (bands at 320 k-points) on 16 vCPUs, summing to 5.2 min.", "BoltzTraP2, band interpolation and Boltzmann transport, 3 runs (19 atoms, 7 bands): from 3 s (193 irreducible k-points) to 4 s (70 irreducible k-points) on 4 vCPUs (AMD EPYC), summing to 11 s.", "Together these used 84 vCPU-minutes."]}}